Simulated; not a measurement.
{"formula": "Ti3GaC2", "space_group": "P6_3/mmc", "property": "core-level shift in X-ray photoemission", "of": {"line": "C 1s", "reference": "graphite, in space group 194"}, "method": {"name": "r²SCAN without spin–orbit coupling, with a core electron lifted to the Fermi level on one atom in a supercell of 108 atoms, and the valence electrons relaxed (ΔSCF). Our own script subtracts the reference crystal's result", "program": "VASP 6.6.1", "known_error": "In our tests on 43 lines of metals it missed the measured shifts by 0.3 eV on average, and Pd's and Pt's in intermetallics were about 0.6 too high."}, "notes": ["A positive shift is a higher binding energy than the reference's. The initial-state part is from the level's depth in the ground state, and the screening part is positive where the hole is screened less well than in the reference. Satellites, vibrations and surfaces are left out.", "The level's depth is from the crystal's own cell, and the screening part from two runs of the supercell with the same settings, with the hole and without. There the hole's atom is a species of its own, and the others may have softer PAW files.", "The reference was calculated at its measured structure."], "structure": {"cell": {"a": 3.078, "c": 18.25}, "sites": [["Ti", "2a", 0, 0, 0], ["Ti", "4f", "1/3", "2/3", 0.1296], ["Ga", "2b", 0, 0, 0.25], ["C", "4f", "1/3", "2/3", 0.5709]], "relaxed_in": "r²SCAN", "starting_structure": "a calculated one from the Materials Cloud three-dimensional crystals database, as copied in the data set Massive Atomic Diversity"}, "values": {"binding_energy_from_the_fermi_level_eV": 281.6, "binding_energy_shift_eV": -2.8, "initial_state_part_eV": -1.56, "screening_part_eV": -1.24, "counted_from": "the Fermi level", "reference_counted_from": "the Fermi level"}, "ground_state": {"method": "r²SCAN", "program": "our DFT code", "energy_above_hull_meV_per_atom": 0, "magnetic_order": "none"}, "run_times": {"this_property": ["VASP, r²SCAN ground state with its core levels, 2 runs: 23 s (4 atoms, 7,290 k-points) and 2.6 min (12 atoms, 768 k-points) on 16 vCPUs (AMD EPYC).", "VASP, r²SCAN ΔSCF core-level binding energy from a ground state and a core-hole run, 2 runs: 6.3 min (96 atoms, 48 k-points) and 25 min (108 atoms, 32 k-points) on 16 vCPUs (AMD EPYC).", "Together these used 9.1 vCPU-hours.", "Its runs, timed or not, include those on its reference."]}}